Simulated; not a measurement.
{"formula": "Ag2ZnSnS4", "space_group": "I-42m", "property": "point defect", "of": {"defect": "Sn on Zn's site"}, "method": {"name": "HSE06 supercell at one k-point, with the atoms held where r²SCAN left them after a search in PBEsol, and corrected for its size", "program": "VASP 6.6.1, with our DFT code for the band gap and the permittivities, and pydefect 0.10.1 for the correction", "known_error": "This sort of defect wasn't checked systematically, but donors' levels deeper than 0.1 eV were 0.3 eV from measured ones on average, and anion vacancies' 0.5 eV."}, "notes": ["Charges from +2 to 0 were calculated, in a supercell of 48 atoms whose images lie 10.6 Å apart. There, at one mean-value k-point, away from Γ, VASP relaxed nine defect structures with PBEsol, and then, with r²SCAN, the best at each charge that the defect held. A relaxation stops, often at its first step in the second functional, once it is predicted to gain under 4 meV more in the first or 8 meV in the second, and that gain is counted. One that runs out of steps may have up to 50 meV left. The size correction (after Kumagai and Oba) uses a static permittivity of 8.8 to 10.3 by axis.", "Only the nearest neighbours are listed, so longer bonds may be left out.", "The remaining notes are on the crystal's structure and ground state.", "A real form can lie above another if it is made at high pressure or temperature. DFT can also misrank two forms, as r²SCAN puts rutile above anatase, and hcp Co above bcc.", "r²SCAN puts Cu's and Ag's filled d levels too high, so such a compound's gap is typically 0.6 to 1.1 eV too narrow, and can close."], "caution": "Some of these results are doubtful; see the notes after them.", "structure": {"cell": {"a": 5.482, "c": 12.202}, "sites": [["Ag", "4d", 0, 0.5, 0.25], ["Zn", "2a", 0, 0, 0], ["Sn", "2b", 0, 0, 0.5], ["S", "8i", 0.2442, 0.2442, 0.1145]], "relaxed_in": "r²SCAN", "starting_structure": "a calculated one from the Materials Project"}, "values": {"host_band_gap_eV": 1.34, "stable_charges": [2, 1, 0], "further_charges_may_be_stable": true, "transition_levels": [{"charges": "+2/+1", "above_valence_band_eV": 0.75, "below_conduction_band_eV": 0.59}, {"charges": "+1/0", "above_valence_band_eV": 0.82, "below_conduction_band_eV": 0.52}]}, "ground_state": {"method": "r²SCAN", "program": "our DFT code", "energy_above_hull_meV_per_atom": 20, "magnetic_order": "none"}, "notes_on_the_results": {"notes": ["VASP then ran HSE06 on four of the defect's structures and on the perfect cell, with the atoms held. Those are the states that were stable in r²SCAN or might become so, and the hybrid hasn't tested any other charge. The valence-band top is the perfect cell's highest level, moved by r²SCAN's step from its k-point to the true top, and the gap of 1.3 eV is HSE06's by our DFT code. These values leave out spin–orbit coupling, which narrows the ground state's gap by 0.02 eV.", "As the Fermi level rises through the gap, the defect's charge goes from +2 to +1, then 0. (+2/+1) lies 0.75 eV above the valence-band top and 0.59 eV below the conduction-band bottom. (+1/0) lies 0.82 eV above the valence-band top and 0.52 eV below the conduction-band bottom. No negative state was found to be stable in the gap.", "Counting from the valence-band top, the study from r²SCAN's energies, in the same gap, has (+2/+1) at 0.52 eV; (+1/0) unsettled at 0.87 eV. That study's energy at a charge of +1 isn't plain r²SCAN's, whose self-interaction tends to spread a carrier. The trapped electron's energy is taken from its orbital, as calculated in the same structure without that carrier. Not all of that study's levels are settled.", "At a charge of +2, it has 4 S at 2.43 Å, where Zn had 4 S at 2.35 Å. At a charge of +1, with one unpaired electron and 86% of the atoms' spin on one Sn and four S, it has 4 S at 2.58 Å, where Zn had 4 S at 2.35 Å. At a charge of 0, it has 4 S at 2.71 to 2.83 Å, where Zn had 4 S at 2.35 Å.", "With self-interaction taken out, the study in r²SCAN traps an electron 0.82 eV from the conduction-band bottom, at a charge of +1. Methods can differ by half an eV or more on such a carrier, even on one structure.", "No run was made at a negative charge, since the search stops where PBEsol shows no level of the defect's own for more electrons, so such a state isn't ruled out.", "The charge +1 is stable by only 0.03 eV, which is within this method's error, so it may not be stable at all.", "The remaining notes are on the crystal's structure and ground state.", "The crystal lies 20 meV per atom above another structure of this formula, one from Alexandria in space group I-4."]}, "run_times": {"this_property": ["Our DFT code, HSE06 single point with band energies (8 atoms, 75 k-points, bands at 1 k-point): 33 s on 16 vCPUs (AMD EPYC).", "Our DFT code, r²SCAN single point with band energies (8 atoms, 147 k-points, bands at 4 k-points): 6 s on 4 vCPUs (AMD EPYC).", "Our DFT code, r²SCAN DFPT Γ-point phonons, permittivity and Born charges with their ground state (8 atoms, 200 k-points, 600-point k-mesh for the density and further k-points of its own for the field's response): 5.3 min on 4 vCPUs (Intel Xeon 6975P-C).", "pydefect, finite-size charge corrections, 13 runs: 2 to 5 s each on 4 vCPUs (AMD EPYC), summing to 32 s.", "Its runs, timed or not, include those on the perfect crystal, and the semilocal search for the defect's structures."]}}